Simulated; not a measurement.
{"material": "amorphous Ca₀.₇Si₀.₃O₁.₃ on InP", "family": "amorphous insulators on silicon, germanium and other cubic channels", "design": {"channel": "InP", "host": "Ca", "guest": "Si", "share": 0.3, "nitrogen": 0}, "what": "one cell of amorphous Ca₀.₇Si₀.₃O₁.₃", "formula": "Ca35O65Si15", "method": "Quenched from the melt with the learned potential PET-MAD, which also gave the vibrations, and relaxed with its cell in r²SCAN (our DFT code). The gap with vibrations is from one snapshot, so its difference from the gap at rest is noisy. A gap is at Γ. It passes over one filled level for every 20 anions, and up to as many empty ones that are spread over fewer than ten atoms. Our DFT code is version 0.2.0, and VASP is version 6.6.1, in our patched build r10. PET-MAD gives forces in two ways, as the gradient of its energy and by a quicker direct prediction, which needn't agree with it. This cell was quenched with the gradient, and the glasses in the method's own check against measurements with the direct forces. The optical permittivity is from r²SCAN in VASP.", "check_against_measurements": {"summary": "This method failed its check, against internal photoemission from one group on 12 channels and photoemission from seven groups on silicon. Between channels, a change in the insulator's conduction edge over the channel's valence edge was 0.68 eV off (root mean square), where 0.5 was allowed and predicting no change gives 0.70. A change of insulator was 0.69 eV off for electrons, against 0.64, and 0.87 for holes, against 0.92. Without silica, both were about twice as far off as predicting no change. Against internal photoemission, the conduction edges of insulators other than silica lay 0.5 eV too low on silicon, on average, and 0.5 eV too high on germanium. Barriers for holes were 0.7 eV too high on average, and Al₂O₃'s and HfO₂'s on silicon 0.9 to 2.3 eV too high. Nine of the alloy channels weren't compared, SiGe among them. The channel's gap, which the barrier for electrons subtracts, is unchecked, as are the density, the permittivity and the bonds.", "properties": {}}, "caveats": ["By our own rule, a cell is partly crystallised if its cations' strongest Bragg peak is over half a perfect crystal's. Glassy ones have 0.15 to 0.4 of it, and some lie between.", "The hybrid's gaps of these glasses can miss those of real films by about 2 eV either way. Silica's is 9.9 eV against a measured 8.9 (Afanas'ev and Stesmans, 2000)."], "quench_ps": 13.8, "partly_crystallised": false, "density_g_cm3": 2.919, "optical_permittivity_zz": 2.899, "gap_ev": {"r2scan": 4.043, "hse06": 5.039, "dielectric_dependent_pbe0": 6.63, "dielectric_dependent_pbe0_with_vibrations": 6.178}, "cations": {"Ca": {"anions_around": 5.914, "median_bond_angstrom": 2.382}, "Si": {"anions_around": 4.0, "median_bond_angstrom": 1.635}}, "largest_force_left_ev_angstrom": 0.05, "structure_from_learned_potential": {"lattice_angstrom": [[11.813, 0.0, 0.0], [0.0, 11.813, 0.0], [0.0, 0.0, 11.813]], "sites_fractional": [["Ca", 0.592, 0.8949, 0.2183], ["O", 0.5877, 0.8948, 0.6182], ["O", 0.4787, 0.728, 0.2743], ["O", 0.2111, 0.3872, 0.7852], ["O", 0.6999, 0.8162, 0.4091], ["O", 0.221, 0.1237, 0.6264], ["Ca", 0.0689, 0.3624, 0.153], ["Ca", 0.2953, 0.2976, 0.9709], ["O", 0.1142, 0.932, 0.4587], ["Si", 0.8632, 0.0114, 0.1727], ["O", 0.854, 0.3593, 0.2027], ["O", 0.822, 0.4528, 0.4531], ["Ca", 0.7891, 0.1117, 0.7428], ["Si", 0.3331, 0.8012, 0.6912], ["Si", 0.571, 0.6418, 0.2132], ["O", 0.0471, 0.831, 0.8924], ["O", 0.6354, 0.5618, 0.3009], ["Si", 0.1523, 0.7507, 0.8443], ["Si", 0.4733, 0.4551, 0.5718], ["O", 0.052, 0.6148, 0.5483], ["Ca", 0.4327, 0.7587, 0.9408], ["Ca", 0.5528, 0.2623, 0.836], ["O", 0.7479, 0.6602, 0.6426], ["O", 0.1656, 0.7153, 0.2047], ["Ca", 0.7107, 0.5976, 0.4736], ["Ca", 0.28, 0.5432, 0.1823], ["O", 0.0811, 0.356, 0.539], ["O", 0.5283, 0.0894, 0.2392], ["O", 0.5767, 0.162, 0.0286], ["O", 0.4813, 0.4364, 0.7099], ["O", 0.8569, 0.0193, 0.591], ["O", 0.0126, 0.2245, 0.2933], ["Si", 0.2473, 0.094, 0.1046], ["O", 0.3707, 0.1776, 0.8481], ["Ca", 0.3501, 0.514, 0.8459], ["Ca", 0.08, 0.4836, 0.9197], ["O", 0.3723, 0.1666, 0.1114], ["O", 0.7575, 0.9388, 0.1289], ["O", 0.8582, 0.9646, 0.8719], ["Ca", 0.1118, 0.7462, 0.4365], ["Ca", 0.4523, 0.0393, 0.9533], ["O", 0.9783, 0.6614, 0.3146], ["Ca", 0.2404, 0.0389, 0.8009], ["O", 0.7517, 0.2825, 0.8768], ["O", 0.231, 0.4619, 0.0267], ["O", 0.2254, 0.0087, 0.2102], ["Ca", 0.8769, 0.299, 0.5357], ["Ca", 0.7518, 0.05, 0.4436], ["O", 0.406, 0.9096, 0.7548], ["O", 0.6754, 0.4796, 0.032], ["Ca", 0.8277, 0.5993, 0.0176], ["Ca", 0.1776, 0.5041, 0.627], ["Ca", 0.7229, 0.2969, 0.0656], ["Ca", 0.587, 0.6259, 0.7343], ["O", 0.8368, 0.7443, 0.8944], ["Ca", 0.3377, 0.2661, 0.68], ["O", 0.1698, 0.4407, 0.2943], ["O", 0.6014, 0.0208, 0.8171], ["Ca", 0.0028, 0.491, 0.4081], ["Ca", 0.6819, 0.381, 0.332], ["Ca", 0.773, 0.8396, 0.5955], ["O", 0.1129, 0.6294, 0.7974], ["Ca", 0.5116, 0.7853, 0.4685], ["O", 0.9562, 0.7587, 0.1217], ["O", 0.9362, 0.8202, 0.7072], ["O", 0.4704, 0.3907, 0.968], ["O", 0.7145, 0.21, 0.5889], ["O", 0.0607, 0.0866, 0.7962], ["O", 0.9686, 0.3111, 0.9451], ["O", 0.8781, 0.9789, 0.3058], ["O", 0.5587, 0.3045, 0.1975], ["O", 0.5665, 0.1353, 0.4475], ["O", 0.3334, 0.8138, 0.5568], ["O", 0.8814, 0.4861, 0.8512], ["O", 0.1584, 0.1952, 0.0806], ["Si", 0.465, 0.088, 0.3642], ["Ca", 0.3437, 0.8549, 0.2163], ["O", 0.5835, 0.8041, 0.8254], ["Si", 0.8802, 0.2394, 0.2621], ["Si", 0.5853, 0.2266, 0.5547], ["Si", 0.5428, 0.4999, 0.0113], ["O", 0.2388, 0.7464, 0.9496], ["O", 0.8377, 0.1492, 0.1582], ["Si", 0.9153, 0.8432, 0.8408], ["Si", 0.5099, 0.1914, 0.1442], ["O", 0.3745, 0.684, 0.7445], ["O", 0.9055, 0.2929, 0.7264], ["O", 0.7989, 0.2177, 0.3686], ["O", 0.6645, 0.719, 0.1439], ["O", 0.4868, 0.5639, 0.1273], ["O", 0.5048, 0.1964, 0.6565], ["O", 0.0167, 0.5508, 0.1091], ["O", 0.9874, 0.999, 0.1165], ["Ca", 0.921, 0.6212, 0.7005], ["Ca", 0.7047, 0.8761, 0.9576], ["O", 0.4686, 0.888, 0.0745], ["O", 0.3426, 0.4238, 0.5371], ["Si", 0.0322, 0.6645, 0.1863], ["O", 0.2041, 0.8331, 0.74], ["Ca", 0.8228, 0.7819, 0.2661], ["O", 0.5174, 0.5938, 0.914], ["Ca", 0.089, 0.2512, 0.7058], ["Ca", 0.2843, 0.0013, 0.502], ["Ca", 0.0326, 0.977, 0.6349], ["Ca", 0.2245, 0.3116, 0.4181], ["O", 0.5581, 0.3574, 0.5058], ["O", 0.2509, 0.0099, 0.9956], ["O", 0.4442, 0.951, 0.375], ["O", 0.5232, 0.5798, 0.5424], ["Ca", 0.0637, 0.0385, 0.3119], ["Si", 0.8723, 0.3472, 0.8487], ["O", 0.3503, 0.1553, 0.3881], ["Ca", 0.0001, 0.1199, 0.9648], ["Ca", 0.1142, 0.8647, 0.0687], ["Si", 0.552, 0.9134, 0.7471]]}, "structure_after_r2scan": {"lattice_angstrom": [[11.552, -0.295, -0.153], [-0.295, 11.538, -0.272], [-0.153, -0.272, 12.24]], "sites_fractional": [["Ca", 0.5887, 0.8782, 0.209], ["O", 0.5793, 0.8418, 0.6482], ["O", 0.4647, 0.7082, 0.2737], ["O", 0.2119, 0.3927, 0.7784], ["O", 0.7024, 0.8163, 0.4178], ["O", 0.2046, 0.1236, 0.6278], ["Ca", 0.0649, 0.3582, 0.1618], ["Ca", 0.3196, 0.3026, 0.975], ["O", 0.1302, 0.9337, 0.4584], ["Si", 0.869, 0.0042, 0.1707], ["O", 0.8707, 0.3573, 0.227], ["O", 0.8144, 0.4537, 0.4583], ["Ca", 0.8034, 0.1228, 0.7398], ["Si", 0.3217, 0.7966, 0.6852], ["Si", 0.5639, 0.6224, 0.222], ["O", 0.034, 0.8359, 0.8907], ["O", 0.6131, 0.5402, 0.3115], ["Si", 0.1403, 0.758, 0.8398], ["Si", 0.469, 0.4518, 0.5725], ["O", 0.0501, 0.621, 0.5478], ["Ca", 0.4211, 0.735, 0.9686], ["Ca", 0.564, 0.2491, 0.8085], ["O", 0.7478, 0.6593, 0.6413], ["O", 0.1745, 0.734, 0.2092], ["Ca", 0.7012, 0.5933, 0.477], ["Ca", 0.2798, 0.551, 0.176], ["O", 0.0688, 0.3592, 0.5374], ["O", 0.5221, 0.0707, 0.2408], ["O", 0.5916, 0.1053, 0.0355], ["O", 0.4882, 0.4261, 0.703], ["O", 0.8536, 0.0319, 0.5813], ["O", 0.0279, 0.2174, 0.3009], ["Si", 0.2469, 0.1008, 0.0993], ["O", 0.3759, 0.1749, 0.8439], ["Ca", 0.3692, 0.5068, 0.836], ["Ca", 0.0972, 0.494, 0.9254], ["O", 0.3854, 0.1572, 0.0997], ["O", 0.7577, 0.9253, 0.127], ["O", 0.8619, 0.9915, 0.8728], ["Ca", 0.1342, 0.7436, 0.4425], ["Ca", 0.4303, 0.0159, 0.9523], ["O", 0.9896, 0.6569, 0.3104], ["Ca", 0.2279, 0.0438, 0.7952], ["O", 0.7527, 0.2817, 0.8815], ["O", 0.2756, 0.4891, 0.9999], ["O", 0.2252, 0.0106, 0.1943], ["Ca", 0.862, 0.3078, 0.55], ["Ca", 0.7591, 0.0307, 0.4267], ["O", 0.3919, 0.9273, 0.7207], ["O", 0.6941, 0.4823, 0.0438], ["Ca", 0.8136, 0.6333, 0.0025], ["Ca", 0.1755, 0.5126, 0.6291], ["Ca", 0.7428, 0.2991, 0.069], ["Ca", 0.5895, 0.6517, 0.734], ["O", 0.8029, 0.7754, 0.8833], ["Ca", 0.332, 0.2683, 0.6825], ["O", 0.1793, 0.4445, 0.2961], ["O", 0.6104, 0.041, 0.7817], ["Ca", 0.9963, 0.4891, 0.4069], ["Ca", 0.6792, 0.3634, 0.3359], ["Ca", 0.7674, 0.8435, 0.6001], ["O", 0.0979, 0.6308, 0.7937], ["Ca", 0.5012, 0.7696, 0.4682], ["O", 0.956, 0.7398, 0.1202], ["O", 0.9275, 0.8364, 0.7089], ["O", 0.4986, 0.3808, 0.9497], ["O", 0.69, 0.2296, 0.6198], ["O", 0.0483, 0.0975, 0.7867], ["O", 0.9682, 0.3205, 0.9547], ["O", 0.8918, 0.9682, 0.2972], ["O", 0.585, 0.2811, 0.1821], ["O", 0.5821, 0.1408, 0.4338], ["O", 0.3152, 0.7888, 0.5536], ["O", 0.8816, 0.5012, 0.8665], ["O", 0.1725, 0.2141, 0.0866], ["Si", 0.4666, 0.0822, 0.3636], ["Ca", 0.3346, 0.858, 0.2358], ["O", 0.5332, 0.8555, 0.8643], ["Si", 0.8909, 0.2326, 0.2785], ["Si", 0.5714, 0.2224, 0.5498], ["Si", 0.5623, 0.4978, 0.006], ["O", 0.2293, 0.7605, 0.9422], ["O", 0.8375, 0.1436, 0.1741], ["Si", 0.903, 0.862, 0.8371], ["Si", 0.5262, 0.1603, 0.1392], ["O", 0.3681, 0.6864, 0.7455], ["O", 0.9053, 0.314, 0.736], ["O", 0.8118, 0.2118, 0.3822], ["O", 0.6663, 0.7042, 0.171], ["O", 0.4918, 0.5499, 0.1172], ["O", 0.4669, 0.1649, 0.6132], ["O", 0.0648, 0.5464, 0.1148], ["O", 0.9873, 0.001, 0.1054], ["Ca", 0.9215, 0.6207, 0.6932], ["Ca", 0.696, 0.9426, 0.953], ["O", 0.4414, 0.8783, 0.0898], ["O", 0.3324, 0.4196, 0.5445], ["Si", 0.0446, 0.6629, 0.1889], ["O", 0.194, 0.8333, 0.7365], ["Ca", 0.8284, 0.7703, 0.2729], ["O", 0.5472, 0.5979, 0.9159], ["Ca", 0.0813, 0.2594, 0.6983], ["Ca", 0.308, 0.0107, 0.5273], ["Ca", 0.0344, 0.9842, 0.6195], ["Ca", 0.2136, 0.3113, 0.4143], ["O", 0.5476, 0.3542, 0.503], ["O", 0.2274, 0.0245, 0.9841], ["O", 0.447, 0.9446, 0.3892], ["O", 0.5163, 0.5821, 0.5489], ["Ca", 0.083, 0.032, 0.3165], ["Si", 0.8728, 0.3593, 0.8595], ["O", 0.3507, 0.1478, 0.3851], ["Ca", 0.0115, 0.1226, 0.9588], ["Ca", 0.1145, 0.8654, 0.0645], ["Si", 0.5362, 0.9219, 0.7487]]}, "run_times": ["r²SCAN and HSE06 on the channel's crystal in our DFT code (8 atoms): 28 s on 16 vCPUs (AMD EPYC).", "melt and quench of the insulator on the channel with PET-MAD, 10 runs (254 atoms): 796 to 2,909 s each on 16 vCPUs (AMD EPYC, Intel Xeon).", "r²SCAN relaxation of the stack in our DFT code, 10 runs (254 atoms): 269 to 542 s each on 16 vCPUs (AMD EPYC, Intel Xeon).", "melt, quench and vibrations of the glass with PET-MAD, on its energy's gradient, 6 runs (115 atoms): 4,352 to 6,070 s each on 4 vCPUs (AMD EPYC).", "r²SCAN relaxation of the glass in our DFT code, 6 runs (115 atoms): 104 to 885 s each on 16 vCPUs (AMD EPYC, Intel Xeon).", "levels of the glass in our DFT code, once with HSE06 and twice with dielectric-dependent PBE0, 6 runs (115 atoms): 193 to 770 s each on 16 vCPUs (AMD EPYC, Intel Xeon)."]}